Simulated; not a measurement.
{"formula": "Ni4CuN", "space_group": "C2/c", "property": "Bader charges", "method": {"name": "r²SCAN, with Bader's analysis of the density", "program": "our DFT code", "known_error": "In our tests on over 100 crystals, our DFT code's and VASP's mean charges of an element differed by 0.01 e in the median, and by about 0.3 e at most, in perchlorates, where our DFT code's match a calculation with all the electrons."}, "notes": ["Sites are numbered by element in the order of the structure's list, and are given only where an element's atoms differ by 0.05 e or more.", "A Bader charge is not an oxidation state: in a salt it's usually smaller, and in an alloy it also counts how the atoms share the space.", "Our own script averages the atoms' charges, and gives any maximum of the density on a bond between two like atoms of a non-metal or metalloid to those atoms.", "Electrons between the atoms, as in an electride, count as an atom's unless the density has a maximum there."], "structure": {"cell": {"a": 11.273, "b": 4.499, "c": 4.97, "beta": 106.05}, "sites": [["Ni", "8f", 0.0944, 0.0857, 0.9416], ["Ni", "8f", 0.1954, 0.4155, 0.6483], ["Cu", "4e", 0, 0.4031, 0.25], ["N", "4c", 0.25, 0.25, 0]], "relaxed_in": "r²SCAN", "starting_structure": "a calculated one from the Alexandria database"}, "values": {"mean_charges_e": {"Ni": 0.28, "Cu": 0.04, "N": -1.14}, "charges_of_unlike_sites_e": {"Ni1": 0.16, "Ni2": 0.4}, "mean_basin_volumes_Å3": {"Ni": 10.4, "Cu": 11.5, "N": 7.3}}, "ground_state": {"method": "r²SCAN", "program": "our DFT code", "energy_above_hull_meV_per_atom": 51, "magnetic_order": "none"}, "run_times": {"this_property": ["Our DFT code, r²SCAN single point with Bader charges (12 atoms, 768 k-points): 26 s on 16 vCPUs (AMD EPYC)."]}}